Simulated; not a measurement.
{"formula": "Ca2Rh3PdGa4", "space_group": "P-4m2", "property": "relaxed structure and formation energy", "method": {"name": "r²SCAN", "program": "dft", "known_error": "On alloys and other crystals with few anions or none in our tests, it missed measured formation enthalpies by 0.05 eV per atom and volumes by 1.5% on average. Its competing phases and elements may have used any of our builds. Put on one zero, their energies agreed within 0.13 meV per atom in nine of ten, but about one magnetic run in fifty ended in another state."}, "notes": ["A learned potential took the relaxation's first steps, and DFT finished it. No distortion of lower symmetry was looked for, except any that an order of spins or orbitals brings, so the crystal may be unstable against one.", "The hull is built from a list of measured and predicted phases of these elements, in the same method. Most of those were relaxed by a learned potential and then loosely by DFT, which in a few left the potential's cell as it was.", "In our tests the cohesive energies of 22 transition metals missed by 0.4 eV per atom on average, and a compound carries its elements' errors in proportion.", "The states at the Fermi level are averaged over about 0.1 eV.", "A label such as Rh1 counts that element's sites, in the structure's order.", "Our list of phases has no other structure of this formula, so none was compared."], "structure": {"cell": {"a": 4.23, "c": 10.132}, "sites": [["Ca", "2g", 0, 0.5, 0.2476], ["Rh", "1a", 0, 0, 0], ["Rh", "2g", 0, 0.5, 0.6285], ["Pd", "1b", 0.5, 0.5, 0], ["Ga", "1c", 0.5, 0.5, 0.5], ["Ga", "1d", 0, 0, 0.5], ["Ga", "2g", 0, 0.5, 0.8705]], "relaxed_in": "r²SCAN", "before_relaxation": {"source": "a calculated one from the Alexandria database", "space_group": "P-4m2", "cell": {"a": 4.246, "c": 10.33}, "sites": [["Ca", "2g", 0, 0.5, 0.2471], ["Rh", "1a", 0, 0, 0], ["Rh", "2g", 0, 0.5, 0.6305], ["Pd", "1b", 0.5, 0.5, 0], ["Ga", "1c", 0.5, 0.5, 0.5], ["Ga", "1d", 0, 0, 0.5], ["Ga", "2g", 0, 0.5, 0.8699]]}}, "values": {"formation_energy_eV_per_atom": -0.769, "energy_above_hull_meV_per_atom": 7, "cohesive_energy_eV_per_atom": 4.36, "band_gap_eV": 0.0, "states_at_fermi_level_per_eV_per_atom": 0.38, "unenhanced_sommerfeld_coefficient_mJ_per_K2_per_mol_of_atoms": 0.89, "density_g_per_cm3": 7.09, "volume_Å3_per_atom": 18.13, "magnetic_order": "none", "dimensions_of_bonding": 3, "is_polar": false, "nearest_neighbours_Å": {"Rh–Ga": 2.45, "Pd–Ga": 2.49, "Ca–Ga": 3.22}, "neighbours": {"Ca": "8 Ga (4 at 3.22 and 4 at 3.32 Å), 6 Rh (4 at 3.24 and 2 at 3.28 Å) and 2 Pd at 3.28 Å", "Rh1": "4 Ga at 2.49 Å, 4 Pd at 2.99 Å and 4 Ca at 3.28 Å [distorted cuboctahedron]", "Rh2": "5 Ga (1 at 2.45 and 4 at 2.48 Å) and 4 Ca at 3.24 Å", "Pd": "4 Ga at 2.49 Å, 4 Rh at 2.99 Å and 4 Ca at 3.28 Å [distorted cuboctahedron]", "Ga1 and Ga2": "4 Rh at 2.48 Å, 4 Ga at 2.99 Å and 4 Ca at 3.32 Å [distorted cuboctahedron]", "Ga3": "3 Rh (1 at 2.45 and 2 at 2.49 Å), 2 Pd at 2.49 Å and 4 Ca at 3.22 Å"}, "shortest_distances_of_other_pairs_Å": {"Rh–Rh": 3.97}, "lowest_mixture_of_other_formulas": [{"formula": "CaRh2Ga2", "space_group": "I4/mmm", "share_of_atoms": 0.75, "formation_energy_eV_per_atom": -0.777, "structure_is_from": "OQMD"}, {"formula": "CaPd3Ga2", "space_group": "Imma", "share_of_atoms": 0.2, "formation_energy_eV_per_atom": -0.818, "structure_is_from": "our own calculations"}, {"formula": "CaGa2", "space_group": "P6_3/mmc", "share_of_atoms": 0.05, "formation_energy_eV_per_atom": -0.601, "structure_is_from": "the Materials Project"}], "energy_above_that_mixture_meV_per_atom": 7}, "notes_on_the_results": {"notes": ["The formation energy is relative to fcc Ca, fcc Rh, fcc Pd (ferromagnetic in r²SCAN, unlike the real metal; the moments lower that metal by about 10 meV per Pd atom) and α-Ga.", "No lower state came from starting with parallel or opposed spins."]}, "run_times": {"relaxation_and_ground_state": ["The learned potential PET-MAD, first guess at the structure, which DFT may not use (10 atoms): 10 s on 4 vCPUs (AMD EPYC).", "r²SCAN single point, 8 runs (10 atoms): from 10 s (196 k-points, light settings) to 33 s (196 k-points, spin-polarised, light settings) on 4 vCPUs (AMD EPYC), summing to 2.7 min.", "r²SCAN single point, 4 runs (20 atoms, spin-polarised, light settings): from 15 s (98 k-points) to 28 s (108 k-points) on 16 vCPUs (AMD EPYC), summing to 83 s.", "r²SCAN relaxation (10 atoms, 216 k-points, 5 steps): 12 s on 16 vCPUs (AMD EPYC).", "r²SCAN single point with band energies (10 atoms, 256 k-points, bands at 126 k-points): 18 s on 16 vCPUs (AMD EPYC).", "Together these used 42 vCPU-minutes."]}}